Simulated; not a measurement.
{"formula": "BaV2O2F8", "space_group": "P-1", "property": "large polarons", "method": {"name": "r²SCAN+rVV10, by Fröhlich's model and Feynman's solution of it, from the band masses, the Born charges and the vibrations at Γ, with the response to a field in r²SCAN", "program": "dft", "known_error": "In our tests on six simple semiconductors and halides, the electrons' coupling lay within 20% of the value that follows from measurements in five (listed by Devreese, arXiv:cond-mat/0004497) and was half of it in CuCl (whose measured phonon we took from memory), and holes, edges of d or f bands and compounds of Pb, Bi or Po weren't tested."}, "notes": ["Masses are in electron masses, at the polar phonons' energy from each band edge, and α is the Fröhlich coupling. The model leaves out short-range forces, which can trap a carrier whatever its α.", "Here k is in the reciprocal vectors of the cell that is given.", "The remaining notes are on the crystal's structure and ground state.", "In our tests on thirteen oxides of pentavalent V, the gap in r²SCAN was from 13% narrower than the measured one to 30% wider, and more often wider."], "caution": "The crystal's structure or ground state is in some doubt; see the notes after the results.", "structure": {"cell": {"a": 4.838, "b": 5.926, "c": 6.603, "alpha": 107.63, "beta": 107.34, "gamma": 93.85}, "sites": [["Ba", "1a", 0, 0, 0], ["V", "2i", 0.3256, 0.3494, 0.7151], ["O", "2i", 0.3539, 0.2678, 0.4745], ["F", "2i", -0.0325, 0.2023, 0.6722], ["F", "2i", 0.1896, 0.626, 0.7365], ["F", "2i", 0.3119, 0.4667, 0.0977], ["F", "2i", 0.5414, 0.8891, 0.1761]], "relaxed_in": "r²SCAN+rVV10", "starting_structure": "a guess, made by putting other elements into another crystal's structure, and relaxing or resizing it with learned potentials"}, "values": {"electron_frohlich_coupling": 13.4, "electron_polaron_binding_meV": null, "electron_polaron_mass_m_e": null, "hole_frohlich_coupling": 13.1, "hole_polaron_binding_meV": null, "hole_polaron_mass_m_e": null, "mean_longitudinal_polar_phonon_meV": 38}, "ground_state": {"method": "r²SCAN+rVV10", "program": "dft", "energy_above_hull_meV_per_atom": 0, "magnetic_order": "none"}, "notes_on_the_results": {"notes": ["ε∞ is 2.72 and ε₀ is 7.61, and 1/ε∞ − 1/ε₀, as a mean over directions, is 0.235. The longitudinal polar modes that screen most lie between 15 and 91 meV. One mean stands for them only roughly.", "Electrons, at the zone-boundary point k = (0.5, 0, −0.5): the conductivity mass is 7.2, and α uses ⟨√m⟩² = 7.8. Summed over the polar modes, α is 13.39, and with a mean phonon of 38 meV the length √(ħ/2mω) is 3.6 Å. The polaron is bound by 824 meV, and its mass is 5600. With the band's anisotropy, the coupling is taken to add to the polaron's mass as α = 14.92 would in a round band. By direction and band, the masses run from about 4.4 to 17 or more, so one mass stands for them only roughly. The polaron's binding and mass count as no value, since so strongly coupled a carrier may well trap itself and hop, which a large polaron's model doesn't describe. Another valley at the zone-boundary point k = (0, 0, 0.5), 0.07 eV further from the gap, is left out.", "Holes, at a point near k = (0.23, 0.37, −0.47): the conductivity mass is 6.4, and α uses ⟨√m⟩² = 7.4. Summed over the polar modes, α is 13.10, and with a mean phonon of 38 meV the length √(ħ/2mω) is 3.7 Å. The polaron is bound by 800 meV, and its mass is 5100. With the band's anisotropy, the coupling is taken to add to the polaron's mass as α = 15.03 would in a round band. By direction and band, the masses run from about 3.4 to 16 or more, so one mass stands for them only roughly. The polaron's binding and mass count as no value, since so strongly coupled a carrier may well trap itself and hop, which a large polaron's model doesn't describe. At the zone-boundary point k = (0.5, 0, −0.5) the valence bands are within 0.04 eV of this edge, which a parabola with that conductivity mass wouldn't be, so the holes' values are rough.", "The remaining notes are on the crystal's structure and ground state.", "The crystal's strongest bonds, judged by their lengths, formed layers before its relaxation, and now form a three-dimensional network."]}, "run_times": {"this_property": ["r²SCAN+rVV10 finite-difference Γ-point phonons with their ground state (13 atoms, 48 k-points): 86 s on 16 vCPUs (Intel Xeon).", "r²SCAN DFPT permittivity and Born charges with their ground state (13 atoms, 48 k-points, further k-points of its own for the field's response): 16 s on 16 vCPUs (AMD EPYC).", "r²SCAN+rVV10 single point with band energies, 2 runs (13 atoms, 48 k-points): 10 s (bands at 189 k-points) and 14 s (bands at 393 k-points) on 16 vCPUs (Intel Xeon).", "r²SCAN+rVV10 single point with band energies, 7 runs (13 atoms, 48 k-points): from 12 s (bands at 7 k-points) to 20 s (bands at 14 k-points) on 4 vCPUs (Intel Xeon), summing to 1.7 min.", "Together these used 40 vCPU-minutes."]}}